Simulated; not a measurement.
{"formula": "YAgSb2", "space_group": "P4/nmm", "property": "Seebeck coefficient against doping and temperature", "of": {"carriers": "electrons"}, "method": {"name": "Boltzmann equation at a constant relaxation time, on HSE06's bands with spin–orbit coupling, as our own script fitted them to its levels and r²SCAN's", "program": "The DFT code and BoltzTraP2 26.3.1", "known_error": "In our tests on five undoped semimetals at 300 K, it had the wrong sign in two, and missed the measured coefficients by 8 to 79 μV/K, while it gave another, Fe₂VAl, a false gap of about 1 eV. In later tests with the DFT code on ScAs and WSi₂, whose bands overlap by over 1 eV, it had the right signs, and missed their small coefficients by up to 7 μV/K. Our only test on a doped crystal whose bands overlap by over 0.1 eV in r²SCAN was Cu₃SbSe₄, which is really a semiconductor, and there it missed measured coefficients by up to 370 μV/K."}, "notes": ["Each mass is that of one parabolic band with as many electrons and the same conductivity or Seebeck coefficient. Those are of the electrons alone, and count the undoped crystal's own among them.", "The values without an axis are for grains of all orientations side by side.", "While one sign of carrier conducts, the coefficient depends on how the relaxation time changes with energy, and not on its length. The second set of values has scattering in proportion to the density of states, which in doped crystals missed measurements by more, nearly always falling short, and sometimes had the wrong sign. Among undoped semimetals it had the measured sign in CoSi, NbP, NbAs, TaAs and ScAs, but on r²SCAN's bands not in Fe₂VAl.", "Doping only moves the Fermi level in the static crystal's bands, which is crude at 10²¹ per cm³. Phonon drag and polarons are left out, and whether the crystal can be so doped or so heated isn't calculated."], "caution": "Some of these results are doubtful; see the notes after them.", "structure": {"origin_choice": 2, "cell": {"a": 4.289, "c": 10.705}, "sites": [["Y", "2c", 0.25, 0.25, 0.2675], ["Ag", "2a", 0.75, 0.25, 0], ["Sb", "2b", 0.75, 0.25, 0.5], ["Sb", "2c", 0.25, 0.25, 0.8197]], "relaxed_in": "r²SCAN", "starting_structure": "a calculated one from the Materials Project"}, "values": {"seebeck_coefficient_microvolt_per_K": null}, "ground_state": {"method": "r²SCAN", "program": "dft", "energy_above_hull_meV_per_atom": 0, "magnetic_order": "none"}, "notes_on_the_results": {"notes": ["The interpolation misses further points by about 15 meV, which is more than our check allows. So the figures are only a guide, and aren't counted as this crystal's values.", "The bands are r²SCAN's, corrected by a fit to HSE06's own levels at 40 k-points. Near the edges the fit misses a point that is left out of it by about 5 meV, on average.", "The bands have an overlap of 1.03 eV, against an overlap of 1.00 eV in r²SCAN with spin–orbit coupling. A narrow gap or an overlap can change much with the method, and these results with it. HSE06 was made self-consistent on a thin k-mesh, which can widen a narrow gap by about 0.05 eV.", "Within 0.3 eV of their bottom, the conduction bands have minima at a point near k = (0.46, 0, 0.03) (4 valleys) and at a point near k = (0.42, 0.05, 0) (8 valleys, 0.06 eV higher). Here k is in the reciprocal axes of the conventional cell. Valleys with a barrier of under 15 meV between them count as one.", "BoltzTraP2 interpolated the bands from 644 k-points that symmetry leaves distinct, and misses further points in and around the overlap by about 15 meV.", "If the real crystal has a gap, even HSE06 may leave it too narrow or closed, since the structure was relaxed without one, which can move the bonds that set it.", "The undoped crystal's own electrons and holes change the coefficient by 10 μV/K or more up to 10²¹ per cm³ at 300 K, up to 10²¹ at 600 K and up to 10²¹ at 900 K, and the second set's often at heavier doping and lower temperature too. Those values hang on the overlap, and on giving electrons and holes the same relaxation time.", "The undoped values hang on the overlap, and the coefficient above all on the assumption that electrons and holes have the same relaxation time.", "The highest power factor is sought among the dopings of 10¹⁷ to 10²¹ per cm³ that give the coefficient the carriers' own sign, and leave the Fermi level within 0.5 eV of the overlap. At 300, 600 and 900 K its coefficient is under 100 μV/K in size, so the carriers' own conduction of heat would leave a poor thermoelectric."]}, "run_times": {"this_property": ["r²SCAN+SOC single point with band energies, 12 runs (8 atoms, 256 k-points): from 13 s (bands at 6 k-points) to 30 s (bands at 87 k-points) on 16 vCPUs (AMD EPYC), summing to 4.3 min.", "Gaussian-process model of a hybrid's correction to the bands, 3 runs: 2 s each on 4 vCPUs (AMD EPYC), summing to 6 s.", "HSE06+SOC single point with band energies, 2 runs (8 atoms, 16 k-points, light settings): 8.0 min (bands at 15 k-points) and 8.8 min (bands at 19 k-points) on 16 vCPUs (AMD EPYC).", "BoltzTraP2, band interpolation and Boltzmann transport (8 atoms, 10 bands, 644 irreducible k-points): 14 s on 4 vCPUs (AMD EPYC).", "BoltzTraP2, band interpolation and search for valleys (8 atoms, 10 bands, 644 irreducible k-points): 12 s on 4 vCPUs (AMD EPYC).", "Together these used 5.7 vCPU-hours."]}}